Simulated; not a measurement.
{"subject": "Diffusion of one Mo adatom on two layers of pseudomorphic Ir on Rh(111)", "series": ["Adatoms on two layers of pseudomorphic Ir on Rh(111), in which the adatom changes", "Mo adatoms on Rh(111), with a pseudomorphic cap beneath them, in which the cap changes"], "substrate": "The cell has Ir₃₂Rh₄₈ and one adatom, in 10.69 × 10.69 Å at 60°, and is 24.1 Å high. It was cut from the fcc crystal (a = 3.780 Å in PBEsol), with close-packed rows along x, and its lowest 32 atoms are held. The added element's arrangement is a chosen model, begun on the sites that continue the metal's own stacking, and wasn't compared with others, such as mixed, clustered or misfitted ones. The clean slab was relaxed in each semilocal method, also from one random shake, which found nothing lower by over 0.02 eV. No other reconstruction was tried, whatever the real face does.", "method": {"PBEsol": "Plane-wave PAW in the DFT code, with a cutoff of 420 eV (the middle of a smooth one), 3 × 3 k-points centred on Γ, Gaussian smearing of 0.15 eV extrapolated to zero, and a dipole correction. Sites and saddles were run without spin, unless a test of each found a lower magnetic state. Each site and saddle is converged to 0.03 eV/Å on DFT's own forces, and each saddle's DFT curvature along its path is negative or nearly zero, unless a doubt says otherwise. Forces had an SCF tolerance of 1e-6 eV an atom, which is looser than the default. Each energy had the default, and the program's search for lower electronic states. In a magnetic slab that search keeps the order of the slab's moments.", "r²SCAN+rVV10": "Converged in the same way at its own lattice constant (+0.2%), with a cutoff of 570 eV. Its points began at PBEsol's, and it had no search of its own for other sites or paths.", "RPBE": "Converged in the same way at its own lattice constant (+1.9%), with a cutoff of 420 eV. Its points began at PBEsol's, and it had no search of its own for other sites or paths.", "search": "The learned potential PET-MAD-S v1.6.0 and then PET-OMAD-S v1.0.0, corrected to this case's 12 PBEsol points, proposed the structures. From 6 unlike places it found 2 sites and traced 2 paths between sites, and 4 exchanges with one surface atom, of which DFT followed the lowest if it came within about 0.6 eV of the hops. Every energy here is DFT's, but which sites a saddle joins, and the stability of each point in other directions, rest on that corrected potential. An exchange that DFT didn't follow can still end far below the adatom's lowest site.", "left_out": "The energies have no zero-point or thermal part, and no spin–orbit coupling. The cell is neutral, and the surface has no defects but those named."}, "known_errors": ["No measurement on a strained, capped, alloyed or partly covered metal was compared. Against 87 measured barriers on flat faces, mostly of metals, r²SCAN+rVV10's median error is 26% (0.08 eV), more often too high than too low, which misses our mark of 20%. Between cases that share an adatom or a substrate and differ by over 0.1 eV, it has the right order in 169 of 186 pairs, with a mean error of 47% of the mean difference. The measurements have errors too, and those of different laboratories sometimes differ severalfold. On the 67 that all three have, the median errors are 25% in r²SCAN+rVV10, 26% in PBEsol and 19% in RPBE.", "Against 26 measured adsorption energies of metal atoms, nearly all on metals, r²SCAN+rVV10's median error is 26% (0.53 eV; always guessing the measured median gives 15%), and it binds too strongly in 21. That misses our mark of 10%.", "A harder search from other starts, begun on another potential, was made for 24 random cases of this sort. It changed none of 31 barriers by over 0.03 eV, and 2 more had a value in only one of the searches. Rearranged structures are only met by chance, and it met one over 0.1 eV below the usual search's lowest in 1 of those cases. In one its lowest site was 1.6 eV (20%) higher.", "In 15 random cases on flat metals, two more layers with a finer k-mesh and more vacuum changed barriers by a mean of 0.01 eV (2% of their mean size) and at most 0.03 eV, and adsorption energies by a mean of 0.04 eV (1% or less of their mean size) and at most 0.14 eV. In 1 case the larger cell gave no barrier. In one more the two cells' lowest sites were unlike structures, 2.8 eV apart.", "In 11 random cases on flat metals, a wider cell changed barriers by a mean of 0.01 eV (3% of their mean size) and at most 0.07 eV, and adsorption energies by a mean of 0.04 eV (1% of their mean size) and at most 0.11 eV. In one more the two cells' lowest sites were unlike structures, 1.1 eV apart."], "meanings": "An adsorption energy is from the clean slab and the free atom, and is negative where the atom binds. A barrier for hopping is the highest saddle on the lowest route that was found from the adatom's lowest site to a copy of it, less that site's energy. A structure counts as rearranged, and not as a site, if an atom of the slab has left its place, or if the adatom lies over 2 Å below where it would touch the slab from above (by covalent radii).", "doubts": ["Some of these results are doubtful; see the notes after them."], "energies_eV": {"barrier for hopping, in the easiest direction": {"PBEsol": 0.555, "r²SCAN+rVV10": 0.554, "RPBE": 0.546}, "adsorption energy": {"PBEsol": -5.912, "r²SCAN+rVV10": -4.868, "RPBE": -4.72}}, "agreement_between_methods": ["The barrier for hopping spans 0.009 eV among these 3 methods, or 2% of their mean size.", "The adsorption energy spans 1.192 eV among these 3 methods, or 23% of their mean size.", "They agree on the sign of each energy that more than one of them gives."], "rates_per_second": {"about": "At 25, 100, 250 and 400 °C, for crossing one copy of that saddle from the site that its barrier counts from, by transition-state theory with no tunnelling or recrossing. Every method takes PBEsol's prefactors, which treat the adatom alone, on a held slab, as a quantum harmonic oscillator. The prefactors haven't been checked against measurements, and an error of 0.1 eV in a barrier changes a rate 49-fold at 25 °C and 5.6-fold at 400 °C.", "hopping, in the easiest direction": {"prefactor": "3.7e12, 3.6e12, 3.6e12, 3.6e12 (from vibrations of 4.1, 4.1 and 8.2 THz at the site, and 4.9 and 8.0 THz across the saddle)", "PBEsol": "1.5e3, 1.2e5, 1.6e7, 2.5e8", "r²SCAN+rVV10": "1.6e3, 1.2e5, 1.7e7, 2.6e8", "RPBE": "2.2e3, 1.5e5, 2.0e7, 3.0e8", "fastest_over_slowest": "1.4, 1.3, 1.2, 1.2"}}, "routes_in_PBEsol": {"barrier for hopping, in the easiest direction": "Routes of this height span the whole plane. On the corrected potential one of them has 2 moves, of 1.5 and 1.5 Å, and advances by (-1.3, 2.3) Å."}, "sites_and_saddles_in_PBEsol": {"lowest site": {"place": "an hcp hollow (above an atom of the second layer)", "nearest_neighbours_A": "3 Ir at 2.35", "height_over_the_clean_slab's_outermost_atom_A": 1.8, "most_displaced_atom_of_the_slab": "Ir, by 0.15 Å", "adatom's_Bader_charge_e": 0.76, "adatom's_Hirshfeld_moment_muB": 0.0, "change_in_the_work_function_eV": -1.09, "atoms_around_the_adatom_A": "Mo 0.00 0.00 0.00; Ir 0.00 -1.64 -1.69; Ir 1.42 0.82 -1.69; Ir -1.42 0.82 -1.69; Ir 2.70 -1.56 -1.79; Ir 0.00 3.12 -1.79; Ir -2.70 -1.56 -1.79; Ir 0.00 0.00 -3.97"}, "saddle of the hop": {"energy_over_the_lowest_site_eV": 0.555, "place": "a bridge", "nearest_neighbours_A": "2 Ir at 2.29", "height_over_the_clean_slab's_outermost_atom_A": 1.83, "most_displaced_atom_of_the_slab": "Ir, by 0.15 Å", "adatom's_Bader_charge_e": 0.75, "adatom's_Hirshfeld_moment_muB": 0.0, "change_in_the_work_function_eV": -1.1, "adatom's_rough_share_of_the_motion_along_the_path": 0.9, "atoms_around_the_adatom_A": "Mo 0.00 0.00 0.00; Ir 0.68 1.30 -1.76; Ir -0.79 -1.24 -1.76; Ir 1.92 -1.11 -1.69; Ir -2.07 1.19 -1.75; Ir 3.31 1.22 -1.83; Ir 0.60 -3.48 -1.83; Ir -3.44 -1.13 -1.84; Ir -0.74 3.54 -1.84; Ir -0.74 0.43 -4.01"}, "other site 1": {"energy_over_the_lowest_site_eV": 0.202, "place": "an fcc hollow (above no atom of the second layer)", "nearest_neighbours_A": "3 Ir at 2.35", "height_over_the_clean_slab's_outermost_atom_A": 1.86, "most_displaced_atom_of_the_slab": "Ir, by 0.19 Å", "adatom's_Bader_charge_e": 0.77, "adatom's_Hirshfeld_moment_muB": 0.0, "change_in_the_work_function_eV": -1.07, "atoms_around_the_adatom_A": "Mo 0.00 0.00 0.00; Ir 0.00 1.63 -1.69; Ir -1.41 -0.82 -1.69; Ir 1.41 -0.82 -1.69; Ir -2.70 1.56 -1.86; Ir 2.70 1.56 -1.86; Ir 0.00 -3.12 -1.86"}}, "clean_surface": {"work_function_eV": {"PBEsol": 5.63, "r²SCAN+rVV10": 5.64, "RPBE": 5.35}, "top_layer's_d_band_centre_from_the_Fermi_level_eV": {"PBEsol": {"Ir": -2.35}}, "largest_Hirshfeld_moment_of_an_atom_muB": {"PBEsol": 0.0, "r²SCAN+rVV10": 0.39, "RPBE": 0.0}}, "free_atom": {"moment_muB": {"PBEsol": 6.0, "r²SCAN+rVV10": 6.0, "RPBE": 6.0}}, "notes_on_the_results": {"doubts": ["For the lowest site, saddle of the hop, other site 1 and clean slab, the program warned in r²SCAN+rVV10 that it couldn't confirm the electronic state as the lowest.", "The clean slab is magnetic in r²SCAN+rVV10 (up to 0.39 μB on an atom), but not in PBEsol and RPBE. That magnetism may be an error of the functional, which its values then carry."]}, "run_times": ["r²SCAN+rVV10 relaxation of a bulk metal in the DFT code (1 atoms): 9 s on 8 vCPUs (AMD EPYC).", "r²SCAN+rVV10 relaxation of a clean slab (80 atoms): 1,915 s on 16 vCPUs (AMD EPYC).", "PBEsol relaxation of a bulk metal in the DFT code (1 atoms): 8 s on 8 vCPUs (AMD EPYC).", "PBEsol relaxation of a clean slab, 2 runs (80 atoms): 46 to 358 s each on 16 vCPUs (AMD EPYC, Intel Xeon).", "search for sites and paths on the learned potential PET-MAD-S v1.6.0 (81 atoms): 349 s on 8 vCPUs (AMD EPYC).", "PBEsol single points that steer the search in the DFT code, 3 runs (81 atoms): 81 to 168 s each on 16 vCPUs (AMD EPYC, AMD EPYC 9755, Intel Xeon).", "search for sites and paths on the learned potential PET-OMAD-S v1.0.0, corrected to the DFT points so far, 2 runs (81 atoms): 128 to 156 s each on 8 vCPUs (AMD EPYC).", "PBEsol points that settle a minimum, and its search for lower states, in the DFT code, 2 runs (81 atoms): 299 to 560 s each on 16 vCPUs (AMD EPYC, AMD EPYC 9755).", "PBEsol points that settle a saddle, and its search for lower states, in the DFT code (81 atoms): 543 s on 16 vCPUs (Intel Xeon).", "PBEsol single point of a clean slab, with the search for lower states, in the DFT code (80 atoms): 553 s on 16 vCPUs (Intel Xeon).", "PBEsol states of a free atom in the DFT code (1 atoms): 10 s on 8 vCPUs (AMD EPYC).", "PBEsol single points for the adatom's vibrations in the DFT code, 2 runs (81 atoms): 309 to 330 s each on 16 vCPUs (Intel Xeon).", "r²SCAN+rVV10 single point of a clean slab, with the search for lower states, in the DFT code (80 atoms): 1,744 s on 16 vCPUs (AMD EPYC).", "r²SCAN+rVV10 states of a free atom in the DFT code (1 atoms): 34 s on 8 vCPUs (AMD EPYC).", "r²SCAN+rVV10 points that settle a minimum, and its search for lower states, in the DFT code, 2 runs (81 atoms): 2,692 to 3,856 s each on 16 vCPUs (Intel Xeon).", "r²SCAN+rVV10 points that settle a saddle, and its search for lower states, in the DFT code (81 atoms): 2,905 s on 16 vCPUs (Intel Xeon 6975P-C).", "RPBE relaxation of a bulk metal in the DFT code (1 atoms): 8 s on 8 vCPUs (AMD EPYC).", "RPBE relaxation of a clean slab, 2 runs (80 atoms): 90 to 567 s each on 16 vCPUs (AMD EPYC).", "RPBE single point of a clean slab, with the search for lower states, in the DFT code (80 atoms): 728 s on 16 vCPUs (Intel Xeon).", "RPBE states of a free atom in the DFT code (1 atoms): 9 s on 8 vCPUs (AMD EPYC).", "RPBE points that settle a minimum, and its search for lower states, in the DFT code, 2 runs (81 atoms): 419 to 497 s each on 16 vCPUs (AMD EPYC, Intel Xeon).", "RPBE points that settle a saddle, and its search for lower states, in the DFT code (81 atoms): 722 s on 16 vCPUs (AMD EPYC)."]}